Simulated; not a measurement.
{"formula": "C10H8Cl4O6Pb", "space_group": "C2/c", "property": "band gap", "method": {"name": "HSE06, without phonons or spin–orbit coupling, but for the values that name the coupling", "program": "dft", "known_error": "In our tests on crystals other than halides to which it gave 4 to 6 eV, HSE06 missed 14 measured band gaps by 0.4 eV on average, nearly always too narrow, and 28 edges of absorption by as much, either way."}, "notes": ["The change that spin–orbit coupling makes to the gap is from HSE06 made self-consistent with it.", "In our tests on five halides of Tl or Pb, HSE06's gap with the coupling was 0.4 to 1.0 eV narrower than the measured one.", "Coordinates of k are in the reciprocal axes of the conventional cell."], "caution": "The crystal's structure or ground state is in some doubt; see the notes after the results.", "values": {"band_gap_eV": 4.68, "gap_type": "direct", "valence_top_at": "zone-boundary point k = (0, 1, 0)", "conduction_bottom_at": "zone-boundary point k = (0, 1, 0)", "least_direct_gap_eV": 4.68, "band_gap_with_spin_orbit_eV": 4.6, "least_direct_gap_with_spin_orbit_eV": 4.6}, "structure": {"cell": {"a": 12.976, "b": 15.784, "c": 7.795, "beta": 96.84}, "sites": [["Pb", "4e", 0, 0.048, 0.25], ["H", "8f", 0.1599, 0.123, 0.5217], ["H", "8f", 0.1851, 0.4113, 0.5262], ["H", "8f", 0.1924, 0.318, 0.6547], ["H", "8f", 0.2306, 0.4174, 0.7499], ["C", "8f", 0.1323, 0.1012, 0.8732], ["C", "8f", 0.1434, 0.247, 1.0047], ["C", "8f", 0.1932, 0.1788, 0.9368], ["C", "8f", 0.1999, 0.3179, 0.0673], ["C", "8f", 0.2298, 0.3786, 0.6337], ["O", "8f", 0.1007, 0.0534, 0.9851], ["O", "8f", 0.1166, 0.0873, 0.7144], ["O", "8f", 0.1659, 0.1355, 0.4002], ["Cl", "8f", 0.0116, 0.243, 1.0107], ["Cl", "8f", 0.1372, 0.4038, 0.1435]], "relaxed_in": "r²SCAN+rVV10", "starting_structure": "a measured one from the Crystallography Open Database"}, "ground_state": {"method": "r²SCAN+rVV10", "program": "dft", "energy_above_hull_meV_per_atom": 291, "band_gap_eV": 3.77, "band_gap_with_spin_orbit_eV": 3.7, "magnetic_order": "none"}, "notes_on_the_results": {"notes": ["The valence bands are as high at a point near k = (0.04, 1, −0.24), to within 0.01 eV.", "The remaining notes are on the crystal's structure and ground state.", "Its volume ends 5% smaller than in the measured structure from which it began."]}, "run_times": {"this_property": ["HSE06 single point with band energies, 2 runs (58 atoms, 8 k-points): 24 s (bands at 1 k-point) and 35 s (bands at 3 k-points) on 32 vCPUs (AMD EPYC).", "HSE06+SOC single point with band energies (58 atoms, 8 k-points, bands at 1 k-point): 2.0 min on 32 vCPUs (AMD EPYC).", "Together these used 97 vCPU-minutes."]}}